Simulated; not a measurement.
{"material": "amorphous SiO₂/largely crystalline HfO₂ with an oxide layer of 75% Ti and 25% Ga", "family": "dipole layers between amorphous silica and largely crystalline hafnia", "design": {"dopant": "Ga", "codopant": "Ti", "share": 75}, "added_cations_1e14_per_cm2": {"Ga": 1.81, "Ti": 5.44}, "method": "Learned potentials made this structure. NEP89 quenched the two films, and PET-MAD relaxed them, and then, with every mass set to 25 u, melted the middle of the stack at 5000 K, held it at 3200 K for 4.5 ps, cooled it to 1400 K in 9 ps and then to 100 K, and relaxed it. r²SCAN at 500 eV (PAW, Γ point, dipole correction) then relaxed it for up to 12 steps, towards 0.12 eV/Å. Atoms tagged 0 stayed where the potentials put them, and those tagged 2 moved as one body. The undoped stacks' and crystalline oxides' values were calculated beforehand in the DFT code, with the same PAW files. A threshold shift is the vacuum step of a blank, which is the same stack with a layer of HfO₂, less this stack's.", "check_against_measurements": "This method missed its check: for six elements, differences between mean shifts were 0.32 V off, where 0.25 was allowed and predicting no change gives 0.44. That supports a large change's direction, and not its size. The other quantities are unchecked. No measured shift was compared for Ga. Measured with Ti alone, in other stacks: about +0.25 V for 1 nm of its oxide (Maeng et al., Applied Physics Letters 96, 082905, 2010).", "limits": "There is no silicon channel, gate metal or fixed charge, and the layer was put at the interface by hand. The potentials have no explicit long-range electrostatics. PET-MAD's energies favour large dipoles more than r²SCAN's do, so it probably exaggerates differences between layers. The slab's free faces can set its gap. The melt's height is fixed by an assumed volume for each oxide, which the added thickness mostly repeats.", "note": "This is one small glass. Its step scatters from glass to glass by 0.6 to 1.2 V, depending on the layer, so only the mean of many is a prediction. A state's shares are as the DFT code divides it among the atoms, and another division would give other shares.", "zero_of_the_shifts": "The blank only adds HfO₂ to HfO₂, which should shift nothing, yet its vacuum step lies 0.26 ± 0.05 V from that of the stack with no layer, for an unknown cause. So the zero of these shifts is unsure by about that much, and those from the blank were mostly more negative than the measured ones.", "threshold_shift_of_all_cells_V": {"mean": 0.003, "standard_error": 0.065, "cells": 126, "mean_from_the_stack_with_no_layer": 0.259}, "r2SCAN": {"vacuum_step_hafnia_less_silica_eV": -1.654, "slab_gap_eV": 3.195, "highest_filled_state_shares": {"Si": 0.02, "O": 0.93, "Hf": 0.0, "Ti": 0.03, "Ga": 0.01}, "lowest_empty_state_shares": {"Si": 0.01, "O": 0.23, "Hf": 0.02, "Ti": 0.74, "Ga": 0.0}, "threshold_shift_V": 0.175, "largest_force_left_eV_per_angstrom": 0.06, "dopants": {"Ga": {"effective_coordination_number": 3.41, "oxygen_bond_angstrom": 1.81, "share_of_its_oxygens_on_Si": 0.43, "share_of_its_oxygens_on_Hf": 0.14}, "Ti": {"effective_coordination_number": 3.92, "oxygen_bond_angstrom": 1.844, "share_of_its_oxygens_on_Si": 0.5, "share_of_its_oxygens_on_Hf": 0.27}}, "Si_O_Si_bridges": 39, "oxygens_on_one_Si": 18, "O_O_bonds": 0}, "structure_from_the_learned_potentials": {"cell_angstrom": [10.5, 10.5, 29.0], "elements": "Si O Si O O O O O O Si O O Si O O O Si O O O Si O O O Si O O O O O Si O Si Si Si Si Si Si O O O O O Si Si O O O Si O O Si O Si Si O O Si O Si O O O O Si O O O O O Si O O Hf O O O O O O O O Hf Hf O Hf O O Hf O O O O O O O O O Hf Hf Hf Hf Hf Hf Hf O Hf O O O O O Hf Hf Hf Hf O O O Hf O O O Hf O O O Hf O O O O O Hf Hf O O O O Hf O Hf O O O O O Ti Ti Ti Ga Ga O O O O Ti Ti O O O O O O O Ti O", "tags": "00101001100001000111111100000101000011100011011011010110011001000110111021122122111211212121211222121211122111121121221122221122221212211212122111111111111111111111111", "positions_angstrom": [[4.132, 8.754, 6.037], [2.688, 8.373, 5.336], [2.076, 7.474, 15.324], [7.721, 10.191, 6.399], [4.13, 4.699, 13.418], [3.812, 10.216, 6.645], [1.936, 1.716, 6.156], [5.0, 4.458, 10.67], [4.594, 10.161, 11.27], [5.612, 3.394, 6.749], [0.353, 2.418, 8.246], [10.269, 0.332, 6.752], [8.254, 7.881, 8.573], [9.422, 2.6, 10.443], [8.756, 3.938, 8.008], [3.432, 5.638, 8.456], [9.342, 2.672, 8.839], [1.328, 0.687, 10.328], [7.517, 6.03, 12.141], [8.583, 2.61, 13.005], [3.761, 8.739, 11.322], [7.323, 5.113, 9.691], [8.104, 0.532, 11.595], [1.471, 6.144, 10.024], [0.407, 1.832, 6.707], [3.043, 1.366, 8.425], [9.001, 9.326, 8.556], [4.945, 4.82, 6.326], [0.233, 7.231, 5.657], [2.676, 7.105, 13.855], [9.237, 6.753, 6.096], [3.395, 7.964, 9.933], [8.638, 3.799, 6.381], [2.546, 6.866, 9.081], [3.883, 5.871, 6.901], [1.753, 7.31, 6.183], [0.91, 4.827, 10.776], [8.226, 2.143, 11.497], [3.427, 1.998, 11.093], [9.83, 2.774, 5.88], [2.514, 5.866, 6.005], [5.71, 3.415, 8.354], [1.413, 4.88, 12.331], [8.801, 9.931, 12.559], [7.04, 8.724, 6.179], [9.784, 5.173, 10.793], [1.112, 1.065, 12.907], [8.46, 1.379, 8.361], [6.241, 3.924, 9.798], [10.229, 9.56, 11.85], [4.424, 7.41, 6.925], [8.958, 5.078, 19.088], [5.634, 8.903, 5.375], [8.307, 5.882, 10.723], [1.129, 10.39, 11.758], [9.16, 6.843, 7.718], [8.917, 5.226, 5.668], [2.286, 1.935, 9.87], [8.285, 7.395, 10.098], [3.354, 1.25, 6.857], [6.888, 8.104, 7.701], [0.557, 1.07, 15.42], [7.098, 3.296, 6.084], [4.581, 2.198, 6.345], [8.854, 0.055, 7.511], [2.309, 9.255, 11.913], [6.958, 2.738, 10.653], [1.863, 7.658, 7.802], [4.158, 3.191, 18.009], [4.852, 7.787, 12.093], [4.264, 0.987, 12.143], [8.114, 7.74, 5.433], [9.088, 1.528, 23.61], [8.349, 1.664, 18.102], [7.545, 5.127, 19.899], [6.28, 1.526, 23.66], [9.089, 5.031, 23.608], [7.37, 8.427, 19.993], [1.35, 3.277, 21.849], [3.845, 8.527, 23.611], [4.838, 8.533, 19.901], [10.259, 5.058, 20.131], [3.252, 8.523, 18.454], [10.384, 10.275, 23.237], [7.326, 1.526, 20.061], [3.323, 5.069, 18.42], [3.84, 1.533, 23.606], [5.008, 4.985, 19.689], [7.717, 1.528, 22.137], [7.326, 10.277, 18.146], [3.881, 6.776, 21.651], [4.221, 5.192, 16.348], [9.095, 8.529, 23.611], [9.341, 3.681, 18.363], [4.554, 10.082, 18.009], [3.837, 5.031, 23.612], [6.278, 5.026, 23.662], [3.874, 3.284, 21.651], [5.22, 6.894, 16.288], [5.134, 6.777, 23.237], [8.478, 8.53, 18.1], [2.468, 5.029, 22.135], [0.674, 3.277, 19.58], [5.843, 3.117, 19.599], [5.949, 6.857, 19.636], [6.6, 3.278, 21.848], [10.386, 6.778, 23.233], [4.808, 1.408, 19.692], [5.462, 1.97, 12.581], [1.546, 3.833, 17.778], [10.052, 1.56, 19.401], [9.126, 3.276, 21.654], [0.606, 6.916, 19.731], [3.382, 1.223, 18.164], [7.716, 5.028, 22.137], [5.979, 10.234, 19.627], [9.128, 10.276, 21.653], [1.03, 5.028, 23.658], [8.776, 8.544, 16.107], [0.583, 10.336, 19.446], [1.029, 1.526, 23.664], [6.286, 8.529, 23.663], [6.603, 10.277, 21.845], [5.129, 3.278, 23.235], [6.113, 7.107, 14.578], [3.239, 1.554, 16.171], [6.604, 6.779, 21.85], [5.136, 10.276, 23.235], [1.353, 10.278, 21.849], [3.879, 10.274, 21.654], [1.88, 6.782, 18.24], [9.129, 6.779, 21.651], [9.334, 6.497, 18.386], [2.472, 8.529, 22.137], [2.466, 1.528, 22.138], [2.05, 1.628, 19.83], [2.216, 4.85, 20.061], [1.356, 6.779, 21.843], [10.04, 8.6, 19.546], [10.38, 3.276, 23.237], [1.996, 10.17, 18.056], [7.721, 8.528, 22.138], [1.036, 8.526, 23.66], [2.016, 8.568, 20.077], [6.845, 2.94, 17.985], [9.87, 10.186, 17.656], [3.499, 0.73, 13.563], [6.501, 7.415, 12.835], [2.464, 5.258, 13.724], [4.224, 3.266, 15.909], [4.831, 3.597, 12.198], [0.958, 4.177, 16.073], [10.007, 3.629, 15.224], [1.52, 5.892, 15.543], [1.594, 3.459, 10.128], [5.665, 2.919, 15.293], [9.371, 2.04, 14.648], [2.085, 1.506, 14.483], [3.396, 7.946, 16.241], [7.716, 8.74, 12.732], [9.188, 10.473, 14.068], [2.29, 3.464, 14.8], [6.714, 7.238, 17.707], [4.381, 6.821, 18.269], [0.962, 8.632, 15.451], [10.011, 9.767, 15.746], [8.478, 1.539, 16.1]]}, "structure_after_r2SCAN": {"cell_angstrom": [10.5, 10.5, 29.0], "elements": "Si O Si O O O O O O Si O O Si O O O Si O O O Si O O O Si O O O O O Si O Si Si Si Si Si Si O O O O O Si Si O O O Si O O Si O Si Si O O Si O Si O O O O Si O O O O O Si O O Hf O O O O O O O O Hf Hf O Hf O O Hf O O O O O O O O O Hf Hf Hf Hf Hf Hf Hf O Hf O O O O O Hf Hf Hf Hf O O O Hf O O O Hf O O O Hf O O O O O Hf Hf O O O O Hf O Hf O O O O O Ti Ti Ti Ga Ga O O O O Ti Ti O O O O O O O Ti O", "tags": "00101001100001000111111100000101000011100011011011010110011001000110111021122122111211212121211222121211122111121121221122221122221212211212122111111111111111111111111", "positions_angstrom": [[4.132, 8.754, 6.037], [2.688, 8.373, 5.336], [1.788, 7.363, 15.116], [7.721, 10.191, 6.399], [3.954, 4.525, 13.361], [3.812, 10.216, 6.645], [1.936, 1.716, 6.156], [4.977, 4.472, 10.689], [4.503, 10.119, 11.242], [5.612, 3.394, 6.749], [0.353, 2.418, 8.246], [10.269, 0.332, 6.752], [8.254, 7.881, 8.573], [9.387, 2.584, 10.442], [8.756, 3.938, 8.008], [3.432, 5.638, 8.456], [9.342, 2.672, 8.839], [1.282, 0.653, 10.245], [7.466, 5.945, 12.092], [8.394, 2.517, 12.919], [3.686, 8.705, 11.292], [7.265, 5.138, 9.626], [8.011, 0.465, 11.41], [1.485, 6.147, 10.047], [0.407, 1.832, 6.707], [3.043, 1.366, 8.425], [9.001, 9.326, 8.556], [4.945, 4.82, 6.326], [0.233, 7.231, 5.657], [2.484, 6.976, 13.695], [9.237, 6.753, 6.096], [3.405, 7.974, 9.876], [8.638, 3.799, 6.381], [2.546, 6.866, 9.081], [3.883, 5.871, 6.901], [1.753, 7.31, 6.183], [0.852, 4.806, 10.691], [8.133, 2.077, 11.398], [3.358, 1.986, 11.062], [9.83, 2.774, 5.88], [2.514, 5.866, 6.005], [5.71, 3.415, 8.354], [1.233, 4.754, 12.272], [8.678, 9.84, 12.361], [7.04, 8.724, 6.179], [9.736, 5.167, 10.658], [0.918, 0.942, 12.793], [8.46, 1.379, 8.361], [6.196, 3.95, 9.782], [10.112, 9.46, 11.669], [4.424, 7.41, 6.925], [8.56, 4.928, 18.854], [5.634, 8.903, 5.375], [8.259, 5.868, 10.668], [1.014, 10.298, 11.625], [9.16, 6.843, 7.718], [8.917, 5.226, 5.668], [2.236, 1.922, 9.822], [8.249, 7.396, 10.096], [3.354, 1.25, 6.857], [6.888, 8.104, 7.701], [0.29, 1.0, 15.303], [7.098, 3.296, 6.084], [4.581, 2.198, 6.345], [8.854, 0.055, 7.511], [2.202, 9.183, 11.834], [6.896, 2.729, 10.586], [1.863, 7.658, 7.802], [3.802, 3.06, 17.839], [4.745, 7.733, 12.073], [4.169, 0.944, 12.1], [8.114, 7.74, 5.433], [8.605, 1.376, 23.371], [7.961, 1.529, 17.896], [7.137, 4.98, 19.646], [5.796, 1.373, 23.421], [8.606, 4.878, 23.369], [6.97, 8.29, 19.76], [0.866, 3.125, 21.61], [3.361, 8.374, 23.372], [4.443, 8.386, 19.698], [9.834, 4.907, 19.92], [2.891, 8.382, 18.247], [9.9, 10.123, 22.998], [6.911, 1.372, 19.825], [2.956, 4.934, 18.226], [3.356, 1.381, 23.367], [4.602, 4.85, 19.514], [7.233, 1.375, 21.898], [6.972, 10.129, 17.916], [3.397, 6.624, 21.412], [3.89, 5.06, 16.145], [8.612, 8.376, 23.372], [8.968, 3.532, 18.135], [4.193, 9.943, 17.801], [3.353, 4.878, 23.373], [5.795, 4.874, 23.423], [3.391, 3.132, 21.412], [4.886, 6.769, 16.075], [4.65, 6.625, 22.998], [8.114, 8.394, 17.859], [1.984, 4.876, 21.896], [0.268, 3.132, 19.352], [5.439, 2.977, 19.373], [5.567, 6.712, 19.406], [6.116, 3.125, 21.609], [9.903, 6.625, 22.994], [4.414, 1.255, 19.505], [5.413, 1.872, 12.511], [1.201, 3.684, 17.577], [9.653, 1.405, 19.194], [8.642, 3.124, 21.415], [0.221, 6.744, 19.471], [3.012, 1.082, 17.99], [7.233, 4.875, 21.898], [5.601, 10.081, 19.381], [8.645, 10.123, 21.414], [0.546, 4.876, 23.42], [8.486, 8.404, 15.873], [0.199, 10.179, 19.208], [0.546, 1.374, 23.425], [5.802, 8.376, 23.424], [6.119, 10.124, 21.606], [4.645, 3.125, 22.996], [5.949, 6.98, 14.469], [2.957, 1.424, 16.01], [6.121, 6.626, 21.612], [4.653, 10.123, 22.996], [0.869, 10.125, 21.61], [3.396, 10.122, 21.415], [1.515, 6.642, 17.995], [8.646, 6.626, 21.412], [8.952, 6.338, 18.146], [1.988, 8.376, 21.898], [1.982, 1.376, 21.899], [1.638, 1.484, 19.616], [1.779, 4.744, 19.826], [0.872, 6.627, 21.604], [9.647, 8.44, 19.317], [9.896, 3.124, 22.998], [1.642, 10.027, 17.846], [7.237, 8.375, 21.899], [0.552, 8.374, 23.421], [1.603, 8.408, 19.838], [6.474, 2.817, 17.774], [9.534, 10.039, 17.441], [3.338, 0.714, 13.475], [6.404, 7.316, 12.754], [2.302, 5.124, 13.631], [3.946, 3.135, 15.74], [4.769, 3.497, 12.142], [0.649, 4.092, 15.88], [9.668, 3.549, 15.112], [1.237, 5.792, 15.348], [1.569, 3.456, 10.059], [5.394, 2.791, 15.137], [9.122, 1.933, 14.541], [1.836, 1.399, 14.363], [3.079, 7.849, 16.053], [7.589, 8.661, 12.573], [9.017, 10.377, 13.878], [1.996, 3.345, 14.664], [6.353, 7.12, 17.484], [4.02, 6.675, 18.05], [0.673, 8.518, 15.197], [9.717, 9.634, 15.546], [8.153, 1.364, 15.911]]}, "run_times": ["melt and quench of 2 cells with the learned potential PET-MAD, 64 runs (167 atoms): 2,525 to 5,817 s each on 4 vCPUs (AMD EPYC, Intel Xeon).", "r²SCAN relaxation, 128 runs (167 atoms): 104 to 1,191 s each on 16 vCPUs (AMD EPYC, Intel Xeon).", "HSE06 single point, 4 runs (167 atoms): 773 to 1,158 s each on 16 vCPUs (Intel Xeon)."]}